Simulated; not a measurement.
{"formula": "Ca3Sc2Bi4", "space_group": "C2/m", "property": "plasma frequency and Fermi velocity", "method": {"name": "r²SCAN+rVV10", "program": "The DFT code and BoltzTraP2 26.3.1", "known_error": "In our tests on 28 metals, its plasma frequencies missed the measured ones by 13% in the median and were mostly too high, most of all in the magnets Fe and FeSn, at 1.7 and 2.6 times the measured."}, "notes": ["BoltzTraP2 interpolated the bands from 574 irreducible k-points. The sums over the Fermi surface are at 300 K, without spin–orbit coupling. The plasma frequency is Drude's, unscreened. All electrons are taken to have one mean free path λ, which isn't calculated. Correlations that make electrons heavier are left out."], "caution": "Some of these results are doubtful; see the notes after them.", "structure": {"cell": {"a": 14.603, "b": 4.839, "c": 10.233, "beta": 130.46}, "sites": [["Ca", "2a", 0, 0, 0], ["Ca", "4i", 0.3516, 0, 0.2665], ["Sc", "4i", 0.3591, 0, 0.6827], ["Bi", "4i", 0.0855, 0, 0.4137], ["Bi", "4i", 0.3401, 0, 0.9486]], "relaxed_in": "r²SCAN+rVV10", "starting_structure": "a calculated one from the Alexandria database"}, "values": {"plasma_frequency_eV": 0.78, "rms_fermi_velocity_1e5_m_per_s": 2.4, "resistivity_times_mean_free_path_1e-16_ohm_m2": 254, "lowest_plasma_frequency_eV": 0.62, "highest_plasma_frequency_eV": 0.96, "resistivity_times_mean_free_path_along_best_axis_1e-16_ohm_m2": 178, "resistivity_times_mean_free_path_along_worst_axis_1e-16_ohm_m2": 378}, "ground_state": {"method": "r²SCAN+rVV10", "program": "dft", "energy_above_hull_meV_per_atom": 113, "magnetic_order": "none"}, "notes_on_the_results": {"notes": ["The plasma frequency is 0.96 eV at 20° from [101], 0.71 at 5° from [10−1] and 0.62 along b, with a root mean square of 0.78. On their own k-mesh, these sums have 0.12 states per eV and atom at the Fermi level.", "The resistivity times λ is 178 × 10⁻¹⁶ Ω m² at 9° from the normal to the ab plane, 280 along b and 378 at 9° from a, with a harmonic mean of 254.", "In this method it has few carriers, whose number rests on a slight overlap of the bands, so these figures are only rough."]}, "run_times": {"this_property": ["r²SCAN+rVV10 single point with band energies, 5 runs (9 atoms, 180 k-points): from 13 s (bands at 320 k-points) to 36 s (bands at 216 k-points) on 16 vCPUs, summing to 97 s.", "BoltzTraP2, band interpolation and Boltzmann transport, 3 runs (9 atoms, 3 bands): from 2 s (86 irreducible k-points) to 4 s (574 irreducible k-points) on 4 vCPUs (AMD EPYC), summing to 8 s.", "Together these used 26 vCPU-minutes."]}}